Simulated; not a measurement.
{"formula": "Sr2Zn4GaSn3", "space_group": "P-4m2", "property": "optical response and colour of a metal", "method": {"name": "r²SCAN", "program": "dft", "known_error": "In our tests on 21 metals, its reflectance near 633 nm missed the measured one by 4 percentage points in the median, but by 19 to 28 in copper, TiN and AuAl₂, and in an earlier test by 38 in VN."}, "notes": ["The spectrum is that of independent particles, without local fields or spin–orbit coupling. The free electrons' damping isn't calculated, but taken as 0.1 eV. The transitions between bands are smeared by 0.1 eV, and their lifetimes, which would smooth peaks and dips, are left out.", "A reflectance is a flat surface's at normal incidence, and the colour is that of its mirror reflection in daylight. They and ε are means over polarisations. The film is free-standing and has that mean ε, and the sunlight is AM1.5G. The sphere is far smaller than the wavelength, and a value for a range is a mean over photon energy.", "The lowest plasmon is taken as the first energy at which ε₁ rises through zero with an ε₂ under 2, or under 5 if that zero is sharp. The strongest peak of energy loss can lie far higher. Over 8 eV ε₁ often grazes zero, so the plasmon can be many eV wide, and another zero could have counted. Its energy hasn't been tested against measurement."], "structure": {"cell": {"a": 4.515, "c": 11.374}, "sites": [["Sr", "2g", 0, 0.5, 0.2515], ["Zn", "1a", 0, 0, 0], ["Zn", "1b", 0.5, 0.5, 0], ["Zn", "2g", 0, 0.5, 0.632], ["Ga", "1c", 0.5, 0.5, 0.5], ["Sn", "1d", 0, 0, 0.5], ["Sn", "2g", 0, 0.5, 0.8643]], "relaxed_in": "r²SCAN", "starting_structure": "a calculated one from the Alexandria database"}, "values": {"unscreened_plasma_energy_of_free_electrons_eV": 4.44, "least_unscreened_plasma_energy_over_polarisations_eV": 1.86, "polarisation_of_plasmon_and_onset": "across c", "lowest_plasmon_eV": 12.33, "interband_onset_eV": null, "reflectance_percent": {"450 nm": 57, "550 nm": 55, "633 nm": 50, "650 nm": 49}, "permittivity_at_633_nm": {"ε1": 8.3, "ε2": 22}, "interband_ε2": {"0.5 eV": 39, "0.75 eV": 19, "1 eV": 13, "1.25 eV": 11, "1.5 eV": 17, "2 eV": 22, "3 eV": 21, "5 eV": 5.0}, "colour_CIELAB": {"L*": 78, "a*": -1, "b*": -3, "C*": 4}, "sunlight_absorbed_by_an_opaque_piece_percent": 43, "daylight_through_a_10_nm_film_percent": 18, "width_of_hyperbolic_range_eV": 0.24, "absorption_of_a_small_sphere_in_water_um2_per_um3": {"400 to 700 nm": 11, "700 to 1350 nm": 6.4}, "mean_interband_ε2_from_800_to_2500_nm": 17}, "ground_state": {"method": "r²SCAN", "program": "dft", "energy_above_hull_meV_per_atom": 8, "magnetic_order": "none"}, "notes_on_the_results": {"notes": ["The free electrons' plasma energy is 4.44 eV (5.3 across c and 1.9 along c). The plasmon is given for light polarised across c, where the crystal conducts best. That polarisation's ε₁ first rises through zero at 1.43 eV, but with an ε₂ of 12 that is too damped to count as a plasmon. The lowest zero that is sharp, or has little loss, is the plasmon at 12.33 eV.", "Up to 8 eV, the mean ε₂ of the transitions between bands has a local peak of 25 at 2.2 eV. For light polarised across c, the ε₂ of the transitions between bands is already over 1 at 0.3 eV, the lowest energy that is looked at, so no onset is given. A clear window, in which it stays under 1 just above the plasmon, is looked for only where the plasmon lies under 5 eV.", "At 633 nm, by axis, ε is 7.7 + 17i across c and 9.4 + 32i along c. Depending on the polarisation, it reflects 46% across c and 58% along c, a contrast of 12 points.", "Between 0.5 and 5 eV, a small sphere of it in water absorbs with its most prominent peak at 1.36 eV, where its cross-section for each volume is 9.0 μm² per μm³ and ε is −2.8 + 11i for the polarisation that absorbs most. By 5 eV that cross-section has risen further, to 89. The sphere's plasmon needs ε₁ near −3.5 and a small ε₂.", "From 0.92 eV to 1.16 eV the crystal is hyperbolic: ε₁ is negative for one polarisation and positive for another, and in both larger in size than ε₂. The loss matters least at 0.99 eV, where ε is −23 + 16i across c and 16 + 11i along c. Its lower end is set by the positive ε₁, and just beyond it ε is 13 + 13i along c. Its upper end is set by the negative ε₁, and just beyond it ε is −12 + 13i across c."]}, "run_times": {"this_property": ["r²SCAN single point with independent-particle optics (10 atoms, 256 k-points, 128-point k-mesh for the optics, 138 bands, k·p interpolation between the k-points): 2.3 min on 4 vCPUs (AMD EPYC)."]}}